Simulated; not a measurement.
{"formula": "Ta2RhSe6", "space_group": "C2/m", "property": "relaxed structure and formation energy", "method": {"name": "r²SCAN+rVV10", "program": "dft", "known_error": "On layered crystals in our tests, it missed measured formation enthalpies by 0.08 eV per atom and volumes by 1.9% on average. Its competing phases and elements may have used any of our builds. Put on one zero, their energies agreed within 0.13 meV per atom in nine of ten, but about one magnetic run in fifty ended in another state."}, "notes": ["A learned potential took the relaxation's first steps, and DFT finished it. No distortion of lower symmetry was looked for, except any that an order of spins or orbitals brings, so the crystal may be unstable against one.", "The values with spin–orbit coupling rest on a further run, with no atom moved. All the others leave it out.", "The hull is built from a list of measured and predicted phases of these elements, in the same method. Most of those were relaxed by a learned potential and then loosely by DFT, which in a few left the potential's cell as it was.", "In our tests the cohesive energies of 22 transition metals missed by 0.4 eV per atom on average, and a compound carries its elements' errors in proportion.", "The states at the Fermi level are averaged over about 0.1 eV.", "A label such as Se1 counts that element's sites, in the structure's order.", "The formation energy is relative to fcc Rh, bcc Ta and trigonal Se.", "Our list of phases has no other structure of this formula, so none was compared."], "values": {"formation_energy_eV_per_atom": -0.758, "energy_above_hull_meV_per_atom": 80, "cohesive_energy_eV_per_atom": 5.06, "band_gap_eV": 0.0, "states_at_fermi_level_per_eV_per_atom": 0.27, "unenhanced_sommerfeld_coefficient_mJ_per_K2_per_mol_of_atoms": 0.63, "density_g_per_cm3": 7.9, "volume_Å3_per_atom": 21.93, "magnetic_order": "none", "formation_energy_with_spin_orbit_eV_per_atom": -0.756, "band_gap_with_spin_orbit_eV": 0.0, "states_at_fermi_level_with_spin_orbit_per_eV_per_atom": 0.28, "dimensions_of_bonding": 2, "is_polar": false, "nearest_neighbours_Å": {"Rh–Se": 2.43, "Ta–Se": 2.59}, "neighbours": {"Rh": "4 Se (2 at 2.43 and 2 at 2.44 Å) and 4 Ta at 3.28 Å [RhSe₄ square]", "Ta": "7 Se at 2.59 to 2.74 Å, 2 Rh at 3.28 Å and 2 Ta at 3.32 Å", "Se1": "1 Rh at 2.44 Å and 2 Ta at 2.60 Å", "Se2": "1 Rh at 2.43 Å and 2 Ta at 2.59 Å", "Se3": "3 Ta (2 at 2.62 and 1 at 2.74 Å)"}, "shortest_distances_of_other_pairs_Å": {"Rh–Rh": 3.32}, "lowest_mixture_of_other_formulas": [{"formula": "TaRhSe4", "space_group": "Pmn2_1", "share_of_atoms": 0.667, "formation_energy_eV_per_atom": -0.789, "structure_is_by_analogy": true}, {"formula": "TaSe2", "space_group": "P6_3/mmc", "share_of_atoms": 0.333, "formation_energy_eV_per_atom": -0.938, "structure_is_from": "the Materials Project"}], "energy_above_that_mixture_meV_per_atom": 80}, "structure": {"cell": {"a": 12.732, "b": 3.323, "c": 10.483, "beta": 117.08}, "sites": [["Rh", "2a", 0, 0, 0], ["Ta", "4i", 0.3226, 0, 0.7116], ["Se", "4i", 0.0049, 0, 0.2356], ["Se", "4i", 0.2144, 0, 0.1232], ["Se", "4i", 0.3391, 0, 0.4603]], "relaxed_in": "r²SCAN+rVV10", "before_relaxation": {"source": "a calculated one from the Alexandria database", "space_group": "C2/m", "cell": {"a": 13.851, "b": 3.341, "c": 11.001, "beta": 121.09}, "sites": [["Rh", "2a", 0, 0, 0], ["Ta", "4i", 0.3256, 0, 0.7119], ["Se", "4i", 0.0104, 0, 0.2305], ["Se", "4i", 0.2072, 0, 0.1292], ["Se", "4i", 0.3319, 0, 0.4655]]}}, "notes_on_the_results": {"notes": ["Through its 4 Se, Rh shares edges with 4 Ta. Through its 7 Se, Ta shares faces with 2 Ta, and edges with 2 Rh and 2 Ta.", "The strongest bonds, judged by their lengths, form layers, and the shortest contact between those is Se–Se at 3.52 Å.", "No lower state came from starting with parallel or opposed spins. The first, coarse run had moments, which died in the relaxation."]}, "run_times": {"relaxation_and_ground_state": ["The learned potential PET-MAD, first guess at the structure, which DFT may not use (9 atoms): 14 s on 4 vCPUs (AMD EPYC).", "r²SCAN+rVV10 single point (9 atoms, 54 k-points, spin-polarised): 14 s on 4 vCPUs (AMD EPYC).", "r²SCAN+rVV10 single point, 10 runs (light settings): from 5 s (9 atoms, 288 k-points) to 44 s (18 atoms, 120 k-points, spin-polarised) on 16 vCPUs, summing to 2.8 min.", "r²SCAN+rVV10 relaxation, 3 runs (9 atoms): from 20 s (432 k-points, 4 steps) to 44 s (225 k-points, spin-polarised, 7 steps) on 16 vCPUs, summing to 90 s.", "r²SCAN+rVV10 single point with band energies (9 atoms, 240 k-points, bands at 314 k-points): 25 s on 16 vCPUs (Intel Xeon).", "r²SCAN+rVV10 single point with density of states (9 atoms, 108 k-points, 864-point k-mesh for the density of states): 13 s on 16 vCPUs (AMD EPYC).", "r²SCAN+rVV10+SOC single point with density of states (9 atoms, 108 k-points, 864-point k-mesh for the density of states): 59 s on 16 vCPUs (Intel Xeon).", "Together these used 96 vCPU-minutes."]}}